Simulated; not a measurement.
{"series": "A free film of tetragonal (P4₂/nmc) ZrO2 with (101) faces, 5 layers of cations thick, at its crystal's own lattice, with n × (HF taken up) on each face of the cell", "what_changes": "the number n", "about": "These values are gathered from the members' own records, and the series may have further members that aren't given here. A pair of members is compared in the methods that have both. The methods disagree on it if two put it in opposite orders, each by more than any stated margin, and it's otherwise too close to tell if one is within that margin. Signs are counted likewise. A percentage is null where the mean size is within the margin. Agreement between methods doesn't show that they're right.", "quantities": [{"quantity": "the mean surface energy of its two faces, against free HF at 0 K, in J/m²", "methods_and_checks": ["Single points, in VASP unless another code is named, on r²SCAN+rVV10 structures that the learned potential PET-MAD searched, at 0 K with static nuclei. One-shot HSE06 is HSE06's energy and levels on r²SCAN+rVV10's orbitals, without self-consistency. It hasn't been checked against measurements. A search with twice the effort, from another seed, found a lower form, by over 0.02 J/m², in 3 of 34 films with an ending or moved ions that keep their phase. The largest gain was 0.09 J/m², or 8% of their mean surface energy. The records give the forms so found, but a film with no such start may have missed as much."], "members": [{"member": "n = 1", "r²SCAN+rVV10": 0.636, "r²SCAN": 0.44, "PBEsol": 0.43, "LDA": 0.545, "one-shot HSE06": 0.393}, {"member": "n = 4", "r²SCAN+rVV10": -0.934, "r²SCAN": -1.018, "PBEsol": -0.908, "LDA": -1.14, "one-shot HSE06": -0.874}], "agreement": {"margin": 0.02, "all methods": {"on_each_member's_sign": {"agree": 2, "disagree": 0}, "on_each_pair's_order": {"agree": 1, "disagree": 0}}, "r²SCAN against r²SCAN+rVV10": {"on_each_member's_sign": {"agree": 2, "disagree": 0}, "on_each_pair's_order": {"agree": 1, "disagree": 0}, "mean_difference": -0.14, "mean_absolute_difference_as_percent_of_the_mean_size": 17.8, "mean_absolute_difference_in_changes_between_members_as_percent_of_their_mean_size": 7.1}, "PBEsol against r²SCAN+rVV10": {"on_each_member's_sign": {"agree": 2, "disagree": 0}, "on_each_pair's_order": {"agree": 1, "disagree": 0}, "mean_difference": -0.09, "mean_absolute_difference_as_percent_of_the_mean_size": 14.8, "mean_absolute_difference_in_changes_between_members_as_percent_of_their_mean_size": 14.8}, "LDA against r²SCAN+rVV10": {"on_each_member's_sign": {"agree": 2, "disagree": 0}, "on_each_pair's_order": {"agree": 1, "disagree": 0}, "mean_difference": -0.148, "mean_absolute_difference_as_percent_of_the_mean_size": 18.9, "mean_absolute_difference_in_changes_between_members_as_percent_of_their_mean_size": 7.3}, "one-shot HSE06 against r²SCAN+rVV10": {"on_each_member's_sign": {"agree": 2, "disagree": 0}, "on_each_pair's_order": {"agree": 1, "disagree": 0}, "mean_difference": -0.0915, "mean_absolute_difference_as_percent_of_the_mean_size": 19.3, "mean_absolute_difference_in_changes_between_members_as_percent_of_their_mean_size": 19.3}}}, {"quantity": "the film's energy over the compound's usual crystal, against free HF at 0 K, in meV per cation", "methods_and_checks": ["Single points, in VASP unless another code is named, on r²SCAN+rVV10 structures that the learned potential PET-MAD searched, at 0 K with static nuclei. One-shot HSE06 is HSE06's energy and levels on r²SCAN+rVV10's orbitals, without self-consistency. It hasn't been checked against measurements. A search with twice the effort, from another seed, found a lower form, by over 0.02 J/m², in 3 of 34 films with an ending or moved ions that keep their phase. The largest gain was 0.09 J/m², or 8% of their mean surface energy. The records give the forms so found, but a film with no such start may have missed as much."], "members": [{"member": "n = 1", "r²SCAN+rVV10": 241.5, "r²SCAN": 204.5, "PBEsol": 200.7, "LDA": 209.5, "one-shot HSE06": 208.2}, {"member": "n = 4", "r²SCAN+rVV10": -204.2, "r²SCAN": -209.1, "PBEsol": -179.1, "LDA": -268.8, "one-shot HSE06": -151.5}], "agreement": {"margin": 3.0, "all methods": {"on_each_member's_sign": {"agree": 2, "disagree": 0}, "on_each_pair's_order": {"agree": 1, "disagree": 0}}, "r²SCAN against r²SCAN+rVV10": {"on_each_member's_sign": {"agree": 2, "disagree": 0}, "on_each_pair's_order": {"agree": 1, "disagree": 0}, "mean_difference": -21.0, "mean_absolute_difference_as_percent_of_the_mean_size": 9.4, "mean_absolute_difference_in_changes_between_members_as_percent_of_their_mean_size": 7.2}, "PBEsol against r²SCAN+rVV10": {"on_each_member's_sign": {"agree": 2, "disagree": 0}, "on_each_pair's_order": {"agree": 1, "disagree": 0}, "mean_difference": -7.85, "mean_absolute_difference_as_percent_of_the_mean_size": 14.8, "mean_absolute_difference_in_changes_between_members_as_percent_of_their_mean_size": 14.8}, "LDA against r²SCAN+rVV10": {"on_each_member's_sign": {"agree": 2, "disagree": 0}, "on_each_pair's_order": {"agree": 1, "disagree": 0}, "mean_difference": -48.3, "mean_absolute_difference_as_percent_of_the_mean_size": 21.7, "mean_absolute_difference_in_changes_between_members_as_percent_of_their_mean_size": 7.3}, "one-shot HSE06 against r²SCAN+rVV10": {"on_each_member's_sign": {"agree": 2, "disagree": 0}, "on_each_pair's_order": {"agree": 1, "disagree": 0}, "mean_difference": 9.7, "mean_absolute_difference_as_percent_of_the_mean_size": 19.3, "mean_absolute_difference_in_changes_between_members_as_percent_of_their_mean_size": 19.3}}}, {"quantity": "the film's gap, in eV", "methods_and_checks": ["Single points, in VASP unless another code is named, on r²SCAN+rVV10 structures that the learned potential PET-MAD searched, at 0 K with static nuclei. One-shot HSE06 is HSE06's energy and levels on r²SCAN+rVV10's orbitals, without self-consistency. The crystals' ionisation energies in HSE06, one-shot or self-consistent, against 9 from photoemission on oxides and GaN: 7% off on average (our mark is 10%), and 3 are too large in size; the changes between them are 71% off (mark 50%), and 24 of 27 go the right way. This missed our marks. A search with twice the effort, from another seed, found a lower form, by over 0.02 J/m², in 3 of 34 films with an ending or moved ions that keep their phase. The largest gain was 0.09 J/m², or 8% of their mean surface energy. The records give the forms so found, but a film with no such start may have missed as much. With hydrogen on the faces, the levels depend on which of several nearly tied arrangements is lowest. In 33 of our first 94 watered films with several forms, those within 0.1 eV of each other differed by over 0.5 eV in the vacuum's step, and by up to 1.9 eV, or 30% of an ionisation energy. One-shot gaps are wider than self-consistent ones by 10% in TiO2, 32% in CeO2, and within 5% of them in our other compounds that had both."], "members": [{"member": "n = 1", "r²SCAN+rVV10": 4.54, "one-shot HSE06": 5.79}, {"member": "n = 4", "r²SCAN+rVV10": 4.78, "one-shot HSE06": 6.01}], "agreement": {"margin": 0.05, "one-shot HSE06 against r²SCAN+rVV10": {"on_each_member's_sign": {"agree": 2, "disagree": 0}, "on_each_pair's_order": {"agree": 1, "disagree": 0}, "mean_difference": 1.24, "mean_absolute_difference_as_percent_of_the_mean_size": 26.6, "mean_absolute_difference_in_changes_between_members_as_percent_of_their_mean_size": 8.3}}}, {"quantity": "the crystal's ionisation energy through the film's faces, as their mean, in eV", "methods_and_checks": ["Single points, in VASP unless another code is named, on r²SCAN+rVV10 structures that the learned potential PET-MAD searched, at 0 K with static nuclei. One-shot HSE06 is HSE06's energy and levels on r²SCAN+rVV10's orbitals, without self-consistency. The crystals' ionisation energies in HSE06, one-shot or self-consistent, against 9 from photoemission on oxides and GaN: 7% off on average (our mark is 10%), and 3 are too large in size; the changes between them are 71% off (mark 50%), and 24 of 27 go the right way. This missed our marks. A search with twice the effort, from another seed, found a lower form, by over 0.02 J/m², in 3 of 34 films with an ending or moved ions that keep their phase. The largest gain was 0.09 J/m², or 8% of their mean surface energy. The records give the forms so found, but a film with no such start may have missed as much. With hydrogen on the faces, the levels depend on which of several nearly tied arrangements is lowest. In 33 of our first 94 watered films with several forms, those within 0.1 eV of each other differed by over 0.5 eV in the vacuum's step, and by up to 1.9 eV, or 30% of an ionisation energy. One-shot gaps are wider than self-consistent ones by 10% in TiO2, 32% in CeO2, and within 5% of them in our other compounds that had both."], "members": [{"member": "n = 1", "r²SCAN+rVV10": 7.83, "one-shot HSE06": 8.54}, {"member": "n = 4", "r²SCAN+rVV10": 7.41, "one-shot HSE06": 8.13}], "agreement": {"margin": 0.05, "one-shot HSE06 against r²SCAN+rVV10": {"on_each_member's_sign": {"agree": 2, "disagree": 0}, "on_each_pair's_order": {"agree": 1, "disagree": 0}, "mean_difference": 0.715, "mean_absolute_difference_as_percent_of_the_mean_size": 9.4, "mean_absolute_difference_in_changes_between_members_as_percent_of_their_mean_size": 2.4}}}, {"quantity": "the energy of the change from the bare film, against free HF at 0 K, in eV for each (HF taken up)", "methods_and_checks": ["Single points, in VASP unless another code is named, on r²SCAN+rVV10 structures that the learned potential PET-MAD searched, at 0 K with static nuclei. One-shot HSE06 is HSE06's energy and levels on r²SCAN+rVV10's orbitals, without self-consistency. It hasn't been checked against measurements. A search with twice the effort, from another seed, found a lower form, by over 0.02 J/m², in 3 of 34 films with an ending or moved ions that keep their phase. The largest gain was 0.09 J/m², or 8% of their mean surface energy. The records give the forms so found, but a film with no such start may have missed as much."], "members": [{"member": "n = 1", "r²SCAN+rVV10": -2.34, "r²SCAN": -2.268, "PBEsol": -2.16, "LDA": -2.456, "one-shot HSE06": -2.176}, {"member": "n = 4", "r²SCAN+rVV10": -1.699, "r²SCAN": -1.601, "PBEsol": -1.49, "LDA": -1.81, "one-shot HSE06": -1.443}], "agreement": {"margin": 0.03, "all methods": {"on_each_member's_sign": {"agree": 2, "disagree": 0}, "on_each_pair's_order": {"agree": 1, "disagree": 0}}, "r²SCAN against r²SCAN+rVV10": {"on_each_member's_sign": {"agree": 2, "disagree": 0}, "on_each_pair's_order": {"agree": 1, "disagree": 0}, "mean_difference": 0.085, "mean_absolute_difference_as_percent_of_the_mean_size": 4.2, "mean_absolute_difference_in_changes_between_members_as_percent_of_their_mean_size": 4.1}, "PBEsol against r²SCAN+rVV10": {"on_each_member's_sign": {"agree": 2, "disagree": 0}, "on_each_pair's_order": {"agree": 1, "disagree": 0}, "mean_difference": 0.194, "mean_absolute_difference_as_percent_of_the_mean_size": 9.6, "mean_absolute_difference_in_changes_between_members_as_percent_of_their_mean_size": 4.5}, "LDA against r²SCAN+rVV10": {"on_each_member's_sign": {"agree": 2, "disagree": 0}, "on_each_pair's_order": {"agree": 1, "disagree": 0}, "mean_difference": -0.114, "mean_absolute_difference_as_percent_of_the_mean_size": 5.6, "mean_absolute_difference_in_changes_between_members_as_percent_of_their_mean_size": 0.8}, "one-shot HSE06 against r²SCAN+rVV10": {"on_each_member's_sign": {"agree": 2, "disagree": 0}, "on_each_pair's_order": {"agree": 1, "disagree": 0}, "mean_difference": 0.21, "mean_absolute_difference_as_percent_of_the_mean_size": 10.4, "mean_absolute_difference_in_changes_between_members_as_percent_of_their_mean_size": 14.4}}}, {"quantity": "the mean surface stress, in N/m", "methods_and_checks": ["Single points, in VASP unless another code is named, on r²SCAN+rVV10 structures that the learned potential PET-MAD searched, at 0 K with static nuclei. One-shot HSE06 is HSE06's energy and levels on r²SCAN+rVV10's orbitals, without self-consistency. It hasn't been checked against measurements. A search with twice the effort, from another seed, found a lower form, by over 0.02 J/m², in 3 of 34 films with an ending or moved ions that keep their phase. The largest gain was 0.09 J/m², or 8% of their mean surface energy. The records give the forms so found, but a film with no such start may have missed as much."], "members": [{"member": "n = 1", "r²SCAN+rVV10": 2.64}, {"member": "n = 4", "r²SCAN+rVV10": -0.96}]}]}